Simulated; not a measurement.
{"material": "amorphous SiO₂/largely crystalline HfO₂ with an oxide layer of Pr, at 10.9×10¹⁴ cations/cm²", "family": "thinner and thicker dipole layers between amorphous silica and largely crystalline hafnia", "design": {"dopant": "Pr", "codopant": null, "share": 50, "cations": 12}, "added_cations_1e14_per_cm2": {"Pr": 10.88}, "method": "Learned potentials made this structure. NEP89 quenched the two films, and PET-MAD relaxed them, and then, with every mass set to 25 u, melted the middle of the stack at 5000 K, held it at 3200 K for 4.5 ps, cooled it to 1400 K in 9 ps and then to 100 K, and relaxed it. r²SCAN in our DFT code at 500 eV (PAW, Γ point, dipole correction) then relaxed it for up to 12 steps, towards 0.12 eV/Å. Atoms tagged 0 stayed where the potentials put them, and those tagged 2 moved as one body. The undoped stacks' and crystalline oxides' values were calculated beforehand in our DFT code, with the same PAW files. A threshold shift is the vacuum step of a blank, which is the same stack with a layer of HfO₂, less this stack's. The learned potential is poor for open 4f shells, so it melted La in place of Pr, and only the DFT relaxation tells the two apart. There Pr is trivalent, with its 4f electrons held in the core, so their levels are left out of the gap. The blank's layer has as many cations as this one. What HSE06 adds to the blank is taken from a blank with eight. No cell was tested for whether bonds still join the silica to the hafnia.", "check_against_measurements": "At this dose the method failed its check. With La, Al and Y, mean shifts from the blank were 0.37 V off, where predicting no shift gives 0.29, though the three came out in the measured order. From the stack with no layer, which wasn't the check's zero, they were 0.20 V off. The measured values were interpolated or scaled from other doses, and the other elements and quantities are unchecked at this one. No measured shift was compared for Pr.", "limits": "There is no silicon channel, gate metal or fixed charge, and the layer was put at the interface by hand. The potentials have no explicit long-range electrostatics. PET-MAD's energies favour large dipoles more than r²SCAN's do, so it probably exaggerates differences between layers. The slab's free faces can set its gap. The melt's height is fixed by an assumed volume for each oxide, which the added thickness mostly repeats.", "note": "This is one small glass. Its step scatters from glass to glass by 0.6 to 1.2 V, depending on the layer, so only the mean of many is a prediction. A state's shares are as our DFT code divides it among the atoms, and another division would give other shares.", "caution": "Some of these results are doubtful; see the notes after them.", "zero_of_the_shifts": "The blank only adds HfO₂ to HfO₂, which should shift nothing, yet its vacuum step lies 0.41 ± 0.05 V from that of the stack with no layer, for an unknown cause. So the zero of these shifts is unsure by about that much, and those from the blank were mostly more negative than the measured ones.", "threshold_shift_of_all_cells_V": {"mean": -0.858, "standard_error": 0.08, "cells": 127, "mean_from_the_stack_with_no_layer": -0.445}, "r2SCAN": {"vacuum_step_hafnia_less_silica_eV": -0.887, "slab_gap_eV": 3.776, "highest_filled_state_shares": {"Si": 0.0, "O": 0.96, "Hf": 0.03, "Pr": 0.01}, "lowest_empty_state_shares": {"Si": 0.0, "O": 0.46, "Hf": 0.46, "Pr": 0.08}, "threshold_shift_V": -1.189, "largest_force_left_eV_per_angstrom": 0.101, "dopants": {"Pr": {"effective_coordination_number": 5.56, "oxygen_bond_angstrom": 2.433, "share_of_its_oxygens_on_Si": 0.43, "share_of_its_oxygens_on_Hf": 0.57}}, "Si_O_Si_bridges": 38, "oxygens_on_one_Si": 20, "O_O_bonds": 0}, "structure_from_the_learned_potentials": {"cell_angstrom": [10.5, 10.5, 31.0], "elements": "Si Si Si O O Si O Si O O O O O Si O Si O Si O O O Si O O Si O O O O O Si Si Si O Si Si O Si O O O O Si O Si O O O O O Si Si O O O Si Si O O O Si O O Si O O O O O O O O Hf O O O Hf O O O O O O O O O O O Hf Hf O O O O Hf O Hf Hf Hf Hf Hf O O O O Hf O Hf O Hf Hf O O O O Hf O O Hf O Hf Hf Hf O O Hf Hf O Hf Hf O O O O Hf O O O O O O O O O O Pr O Pr O O O O Pr Pr Pr Pr O O O Pr O O O Pr Pr O O Pr O O O Pr O Pr", "tags": "100000100111101010100010000011111100110000011010001111111110111101101000122212212212222111111221112121211212122211211122211221112212212111221221111111111111111111111111111111", "positions_angstrom": [[3.207, 4.837, 11.24], [4.351, 6.326, 8.845], [2.448, 8.462, 7.996], [2.838, 4.144, 6.156], [7.627, 9.33, 5.298], [5.653, 1.527, 7.746], [5.138, 0.783, 9.093], [7.677, 0.293, 5.993], [6.146, 0.677, 6.426], [4.372, 5.19, 15.624], [1.644, 5.788, 14.588], [3.871, 6.093, 10.392], [6.124, 8.102, 12.488], [7.079, 5.138, 6.099], [9.342, 9.696, 12.546], [1.261, 4.443, 6.406], [2.326, 3.904, 10.212], [0.442, 7.311, 6.347], [4.501, 9.218, 10.699], [1.574, 8.473, 6.613], [0.241, 3.421, 5.605], [9.214, 2.897, 5.921], [6.112, 0.178, 11.976], [8.537, 1.519, 5.262], [8.112, 7.9, 5.928], [5.745, 7.101, 8.687], [7.882, 7.853, 7.549], [10.353, 6.924, 7.798], [0.017, 9.342, 17.984], [10.187, 3.432, 10.092], [0.211, 7.276, 9.413], [9.718, 2.113, 10.872], [1.087, 7.344, 14.796], [0.538, 5.862, 10.077], [7.291, 6.694, 8.538], [4.309, 4.074, 6.835], [4.066, 9.347, 13.424], [0.146, 8.835, 12.165], [3.362, 9.729, 8.344], [4.557, 2.524, 7.147], [8.149, 4.062, 5.537], [8.451, 0.153, 7.411], [8.473, 1.536, 8.279], [10.084, 8.104, 10.749], [3.937, 10.379, 9.72], [7.405, 5.312, 7.69], [1.448, 8.316, 9.245], [3.285, 7.091, 7.91], [7.002, 2.208, 8.349], [9.685, 7.836, 5.494], [5.134, 9.378, 12.247], [10.397, 0.087, 16.946], [8.033, 6.845, 9.922], [6.529, 4.69, 18.099], [2.042, 5.44, 12.223], [0.88, 5.002, 13.318], [1.935, 0.696, 11.869], [9.024, 1.115, 9.744], [2.421, 1.178, 13.305], [4.376, 4.826, 8.269], [6.302, 1.696, 15.132], [10.413, 7.204, 15.877], [8.623, 2.367, 11.998], [0.894, 4.366, 9.605], [0.984, 4.418, 8.026], [2.984, 0.85, 10.61], [1.504, 9.633, 11.852], [9.368, 2.627, 7.519], [0.541, 7.804, 13.336], [7.318, 6.586, 5.364], [1.026, 5.926, 5.768], [5.529, 4.662, 5.909], [6.35, 9.78, 21.479], [3.79, 6.428, 23.915], [6.277, 1.182, 25.674], [3.79, 9.928, 23.917], [2.507, 1.476, 18.524], [6.319, 6.428, 23.718], [1.072, 6.424, 23.739], [1.873, 7.783, 20.826], [6.276, 4.68, 25.672], [3.478, 1.174, 25.735], [5.128, 0.938, 22.112], [8.717, 8.176, 25.738], [1.032, 4.675, 25.695], [6.277, 8.185, 25.668], [9.046, 2.921, 23.923], [9.964, 1.761, 21.824], [9.012, 6.692, 21.552], [7.243, 9.314, 16.429], [2.814, 2.201, 16.645], [9.775, 4.693, 22.011], [6.072, 7.28, 19.263], [6.319, 9.935, 23.714], [2.329, 6.425, 25.318], [6.498, 10.0, 18.036], [4.659, 2.786, 21.356], [5.824, 6.448, 21.186], [10.164, 1.173, 24.218], [4.695, 8.755, 18.271], [7.57, 9.926, 25.302], [4.63, 7.957, 22.121], [1.074, 9.926, 23.737], [4.967, 4.693, 22.126], [4.978, 1.957, 14.18], [2.328, 2.924, 25.318], [9.011, 3.059, 19.423], [10.161, 4.673, 24.22], [1.366, 2.998, 19.497], [7.57, 6.426, 25.305], [2.328, 9.925, 25.319], [9.046, 9.924, 23.921], [9.354, 7.233, 19.695], [3.367, 7.288, 17.978], [6.321, 2.924, 23.715], [8.504, 3.212, 21.277], [7.755, 0.208, 20.55], [4.861, 9.679, 20.139], [7.569, 2.922, 25.304], [3.477, 8.175, 25.734], [4.908, 4.678, 24.199], [0.057, 3.593, 17.919], [7.682, 6.198, 18.538], [1.074, 2.92, 23.736], [3.792, 2.927, 23.919], [2.823, 6.404, 21.778], [1.211, 2.902, 21.48], [7.546, 5.389, 20.737], [4.907, 8.179, 24.196], [4.909, 1.178, 24.198], [7.704, 7.309, 16.79], [1.033, 8.177, 25.695], [8.716, 4.672, 25.736], [10.045, 8.267, 22.147], [10.162, 8.176, 24.22], [6.617, 2.769, 20.825], [1.565, 0.253, 19.966], [2.816, 1.863, 21.71], [1.033, 1.177, 25.695], [8.719, 1.172, 25.737], [3.391, 10.263, 17.808], [9.047, 6.425, 23.926], [3.476, 4.677, 25.733], [9.417, 5.305, 17.81], [4.041, 5.998, 20.276], [0.949, 7.103, 18.134], [2.386, 8.155, 15.283], [9.83, 1.799, 14.203], [8.822, 0.204, 16.504], [7.464, 2.532, 14.328], [1.043, 3.424, 13.611], [9.876, 3.362, 16.009], [4.108, 5.028, 17.995], [3.179, 3.431, 14.684], [7.768, 8.899, 11.012], [6.806, 1.914, 18.609], [5.257, 8.527, 16.246], [0.388, 1.425, 17.78], [5.994, 2.232, 16.595], [2.904, 9.894, 21.526], [0.523, 1.46, 11.546], [2.037, 4.657, 21.704], [9.821, 5.347, 13.386], [6.213, 2.415, 12.21], [4.465, 7.172, 14.578], [1.591, 4.897, 17.692], [0.718, 0.118, 15.535], [8.845, 5.382, 15.481], [6.579, 0.096, 15.034], [4.31, 4.03, 12.1], [7.313, 7.928, 21.643], [3.126, 10.478, 15.299], [4.228, 2.51, 19.39], [9.947, 9.864, 20.324]]}, "structure_after_r2SCAN": {"cell_angstrom": [10.5, 10.5, 31.0], "elements": "Si Si Si O O Si O Si O O O O O Si O Si O Si O O O Si O O Si O O O O O Si Si Si O Si Si O Si O O O O Si O Si O O O O O Si Si O O O Si Si O O O Si O O Si O O O O O O O O Hf O O O Hf O O O O O O O O O O O Hf Hf O O O O Hf O Hf Hf Hf Hf Hf O O O O Hf O Hf O Hf Hf O O O O Hf O O Hf O Hf Hf Hf O O Hf Hf O Hf Hf O O O O Hf O O O O O O O O O O Pr O Pr O O O O Pr Pr Pr Pr O O O Pr O O O Pr Pr O O Pr O O O Pr O Pr", "tags": "100000100111101010100010000011111100110000011010001111111110111101101000122212212212222111111221112121211212122211211122211221112212212111221221111111111111111111111111111111", "positions_angstrom": [[3.225, 4.815, 11.214], [4.351, 6.326, 8.845], [2.448, 8.462, 7.996], [2.838, 4.144, 6.156], [7.627, 9.33, 5.298], [5.653, 1.527, 7.746], [5.158, 0.76, 9.069], [7.677, 0.293, 5.993], [6.146, 0.677, 6.426], [4.442, 5.321, 15.429], [1.518, 5.786, 14.595], [3.867, 6.091, 10.388], [6.13, 8.129, 12.48], [7.079, 5.138, 6.099], [9.395, 9.705, 12.537], [1.261, 4.443, 6.406], [2.314, 3.899, 10.204], [0.442, 7.311, 6.347], [4.496, 9.206, 10.668], [1.574, 8.473, 6.613], [0.241, 3.421, 5.605], [9.214, 2.897, 5.921], [6.216, 0.173, 11.8], [8.537, 1.519, 5.262], [8.112, 7.9, 5.928], [5.745, 7.101, 8.687], [7.882, 7.853, 7.549], [10.353, 6.924, 7.798], [0.11, 9.54, 17.899], [10.151, 3.47, 10.076], [0.214, 7.281, 9.407], [9.727, 2.13, 10.855], [1.176, 7.404, 14.694], [0.572, 5.882, 10.089], [7.291, 6.694, 8.538], [4.309, 4.074, 6.835], [4.152, 9.518, 13.35], [0.2, 8.865, 12.12], [3.362, 9.729, 8.344], [4.557, 2.524, 7.147], [8.149, 4.062, 5.537], [8.451, 0.153, 7.411], [8.473, 1.536, 8.279], [10.101, 8.147, 10.712], [3.951, 10.38, 9.702], [7.405, 5.312, 7.69], [1.452, 8.314, 9.237], [3.285, 7.091, 7.91], [7.002, 2.208, 8.349], [9.685, 7.836, 5.494], [5.191, 9.443, 12.166], [10.477, 0.309, 16.896], [8.057, 6.842, 9.907], [6.846, 4.707, 17.772], [2.122, 5.371, 12.283], [0.838, 5.0, 13.289], [1.961, 0.755, 11.814], [9.027, 1.12, 9.738], [2.483, 1.303, 13.202], [4.376, 4.826, 8.269], [6.341, 1.732, 15.023], [10.523, 7.447, 15.803], [8.65, 2.366, 11.995], [0.886, 4.378, 9.605], [0.984, 4.418, 8.026], [3.005, 0.882, 10.546], [1.546, 9.686, 11.831], [9.368, 2.627, 7.519], [0.614, 7.771, 13.214], [7.318, 6.586, 5.364], [1.026, 5.926, 5.768], [5.529, 4.662, 5.909], [6.563, 10.062, 21.26], [3.887, 6.609, 23.704], [6.374, 1.363, 25.463], [3.887, 10.109, 23.705], [2.69, 1.694, 18.313], [6.416, 6.61, 23.506], [1.169, 6.605, 23.527], [1.868, 8.11, 20.621], [6.373, 4.861, 25.46], [3.575, 1.356, 25.523], [5.278, 1.124, 21.883], [8.814, 8.357, 25.526], [1.129, 4.856, 25.483], [6.374, 8.366, 25.456], [9.144, 3.102, 23.711], [10.186, 1.821, 21.712], [8.952, 6.852, 21.376], [7.415, 9.472, 16.352], [2.881, 2.342, 16.404], [9.682, 4.846, 21.831], [6.009, 7.281, 18.924], [6.416, 10.116, 23.502], [2.426, 6.607, 25.106], [6.671, 10.108, 17.965], [4.868, 2.994, 21.073], [5.757, 6.672, 20.904], [10.261, 1.354, 24.006], [4.786, 8.942, 18.071], [7.667, 10.108, 25.091], [4.549, 8.095, 21.929], [1.171, 10.108, 23.525], [5.079, 4.869, 21.883], [5.005, 1.895, 14.069], [2.426, 3.105, 25.106], [9.276, 3.224, 19.341], [10.258, 4.854, 24.009], [1.589, 3.218, 19.312], [7.667, 6.607, 25.093], [2.426, 10.107, 25.107], [9.143, 10.105, 23.709], [9.436, 7.404, 19.56], [3.432, 7.506, 17.753], [6.418, 3.106, 23.503], [8.68, 3.186, 21.184], [8.028, 0.483, 20.425], [5.044, 9.787, 19.974], [7.666, 3.104, 25.092], [3.574, 8.357, 25.522], [5.005, 4.859, 23.987], [0.23, 3.796, 17.796], [7.779, 6.289, 18.399], [1.171, 3.101, 23.524], [3.889, 3.108, 23.707], [2.75, 6.674, 21.598], [1.387, 3.06, 21.265], [7.495, 5.667, 20.452], [5.004, 8.36, 23.985], [5.006, 1.359, 23.986], [7.817, 7.448, 16.63], [1.13, 8.358, 25.483], [8.813, 4.854, 25.524], [10.044, 8.391, 21.978], [10.26, 8.357, 24.008], [6.808, 2.918, 20.555], [1.746, 0.522, 19.825], [3.032, 2.116, 21.514], [1.13, 1.358, 25.483], [8.816, 1.353, 25.525], [3.492, 10.442, 17.626], [9.144, 6.606, 23.714], [3.573, 4.858, 25.521], [9.633, 5.535, 17.741], [3.942, 6.182, 20.1], [1.003, 7.267, 18.031], [2.508, 8.213, 15.058], [9.747, 1.926, 14.225], [8.876, 0.558, 16.614], [7.41, 2.729, 14.268], [0.998, 3.434, 13.622], [9.818, 3.501, 15.991], [4.186, 5.249, 17.784], [3.267, 3.548, 14.464], [7.832, 8.903, 11.054], [7.199, 2.161, 18.313], [5.419, 8.781, 16.097], [0.584, 1.63, 17.648], [5.928, 2.118, 16.497], [3.154, 10.142, 21.321], [0.555, 1.489, 11.458], [1.937, 4.916, 21.522], [9.79, 5.372, 13.241], [6.26, 2.454, 12.154], [4.633, 7.38, 14.493], [1.773, 5.074, 17.511], [0.681, 0.242, 15.425], [8.974, 5.599, 15.428], [6.921, 0.213, 14.842], [4.362, 3.991, 12.009], [7.267, 8.148, 21.392], [3.102, 10.607, 15.17], [4.368, 2.797, 19.143], [10.21, 9.97, 20.231]]}, "notes_on_the_results": {"known_limit": "Where our DFT code holds a lanthanide's 4f shell in the core, it uses pslibrary's PAW files with an added f projector. That projector was set by agreement with VASP, so a repeat in VASP isn't wholly independent. "}, "run_times": ["melt and quench of 2 cells with the learned potential PET-MAD, 64 runs (174 atoms): 2,315 to 6,805 s each on 4 vCPUs (AMD EPYC, Intel Xeon).", "r²SCAN relaxation in our DFT code, 128 runs (174 atoms): 188 to 1,014 s each on 16 vCPUs (AMD EPYC, Intel Xeon).", "HSE06 single point in our DFT code, 4 runs (174 atoms): 614 to 946 s each on 16 vCPUs (AMD EPYC, Intel Xeon)."]}